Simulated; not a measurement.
{"formula": "Mg3ZrAu4", "space_group": "P4/mmm", "property": "orbital make-up of the electronic states", "method": {"name": "r²SCAN, with Löwdin's projections of the states", "program": "our DFT code", "known_error": "In our tests on 61 crystals, our DFT code and VASP agreed within 0.05 eV on a centre and 1 point on a share nine times in ten, but another choice of orbitals often changes a share by 10 to 60% of itself, and typically moves a centre by 0.1 eV, or by 0.3 for an early metal's d and 0.7 for a metal's p."}, "notes": ["Our DFT code projects the states on free atoms' orbitals, made orthogonal by Löwdin's method, and our own script averages over energy, so counts and shares are approximate.", "A shell's centre is the mean energy of the middle 80% of its filled states, over all its element's atoms, and its marks are the means around their 10% and 90% points. Its count includes its share of the bonds, so a formally empty shell has one too.", "Energies are from the Fermi level, and states are counted down to −12 eV, or −17 for Zr 4d. A shell may have gaps between its marks, so its centre is a mean and needn't be a level. Weight in a distant band can pull a mark far out, and the centre too.", "Densities of states are of both spins, and are converged to about 5%, except beside narrow peaks and in dips. Those at the Fermi level are averaged over about 0.1 eV, so beside a steep edge they take in its tail.", "These states are calculated without spin–orbit coupling, which would split Au 5d.", "The remaining notes are on the crystal's structure and ground state.", "r²SCAN can give a metal moments that are too large, or that the real one lacks, and can choose the wrong order."], "caution": "Some of these results are doubtful; see the notes after them.", "structure": {"cell": {"a": 3.243, "c": 13.754}, "sites": [["Mg", "1a", 0, 0, 0], ["Mg", "2g", 0, 0, 0.2407], ["Zr", "1b", 0, 0, 0.5], ["Au", "2h", 0.5, 0.5, 0.12], ["Au", "2h", 0.5, 0.5, 0.364]], "relaxed_in": "r²SCAN", "starting_structure": "a calculated one from the Alexandria database"}, "values": {"filled_shells": {"Zr 4d": {"electrons_per_atom": 3.2, "centre_eV": -2.32, "lower_mark_eV": -5.9, "upper_mark_eV": -0.3}, "Au 5d": {"electrons_per_atom": 9.7, "centre_eV": -5.08, "lower_mark_eV": -6.1, "upper_mark_eV": -3.9}}, "states_at_the_fermi_level_per_eV_per_atom": 0.37, "mean_states_per_eV_per_atom_in_ranges_from_the_fermi_level": {"−1.5 to 0 eV": 0.4, "−0.3 to 0 eV": 0.42, "0 to 0.3 eV": 0.36, "0 to 1.5 eV": 0.38}, "shares_at_the_fermi_level_percent": {"Zr 4d": 35, "Au 5d": 9, "the rest": 56}, "states_at_the_fermi_level_per_eV_per_atom_of_its_element": {"Zr 4d": 1.04, "Au 5d": 0.067}}, "ground_state": {"method": "r²SCAN", "program": "our DFT code", "energy_above_hull_meV_per_atom": 24, "magnetic_order": "antiferromagnetic", "kind_of_order_is_decided_in_this_method": false}, "notes_on_the_results": {"notes": ["Within 1.5 eV of the Fermi level the density of states, per eV and atom and averaged over about 0.1 eV, is highest (0.46) at −0.80 eV. Within 1.5 eV of the Fermi level it is lowest (0.31) at the lower end of that range.", "The rest of the states lies in shells that aren't named, such as most elements' outer s, or in no orbital, as between the atoms. At the Fermi level it is so large that the named shells are a poor description. Most metals' empty p shells aren't projected on, so their neighbours' counts and shares take in part of that weight.", "The remaining notes are on the crystal's structure and ground state.", "The magnetic order is undecided, since the lowest states are too close to rank with confidence."]}, "run_times": {"this_property": ["Our DFT code, r²SCAN single point with density of states (16 atoms, 363 k-points, 1,200-point k-mesh for the density of states, spin-polarised): 89 s on 16 vCPUs (AMD EPYC)."]}}